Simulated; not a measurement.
{"formula": "Y2MnAlC", "space_group": "P4/mmm", "property": "electric field gradients and quadrupole couplings", "method": {"name": "r²SCAN", "program": "dft", "known_error": "In our tests on 74 crystals, none a known magnet or with a U, 83 quadrupole couplings lay typically 10% from the measured ones, but small ones can be far off, and in four salts with nearly degenerate d orbitals Fe's Mössbauer splittings were mostly 1.6 to 3 times too large."}, "notes": ["The gradients are for atoms at rest. Vzz is the tensor's principal value of largest size. A coupling is the size of eQVzz/h, for the isotope's tabulated quadrupole moment Q (Stone, IAEA, INDC(NDS)-0833, 2021).", "The gradients are those of the magnetic state, whose order, uneven filling of the orbitals or slight distortion can give a site a gradient or an asymmetry that the structure's symmetry forbids. Where it makes a site's atoms differ, the largest is given. An NQR line leaves out the hyperfine field of that order, which would split it.", "The remaining notes are on the crystal's structure and ground state.", "r²SCAN can give a metal moments that are too large, or that the real one lacks, and can choose the wrong order."], "caution": "Some of these results are doubtful; see the notes after them.", "structure": {"cell": {"a": 4.949, "c": 3.959}, "sites": [["Y", "2e", 0, 0.5, 0.5], ["Mn", "1a", 0, 0, 0], ["Al", "1c", 0.5, 0.5, 0], ["C", "1b", 0, 0, 0.5]], "relaxed_in": "r²SCAN", "starting_structure": "a calculated one from the Open Quantum Materials Database"}, "values": {"sites": {"Y": {"Vzz_1e21_V_per_m2": -16.2, "asymmetry": 0.24}, "Mn": {"Vzz_1e21_V_per_m2": -15.8, "asymmetry": 0.0, "isotope": "55Mn", "quadrupole_coupling_size_MHz": 126, "highest_NQR_line_MHz": 37.9}, "Al": {"Vzz_1e21_V_per_m2": -0.42, "asymmetry": 0.0, "Vzz_axis": "along c", "isotope": "27Al", "quadrupole_coupling_size_MHz": 1.5, "highest_NQR_line_MHz": 0.45}, "C": {"Vzz_1e21_V_per_m2": -0.79, "asymmetry": 0.0}}}, "ground_state": {"method": "r²SCAN", "program": "dft", "energy_above_hull_meV_per_atom": 13, "magnetic_order": "antiferromagnetic"}, "notes_on_the_results": {"notes": ["By Löwdin's projections, Al's p orbital along the axis of Vzz holds 0.82 electrons, and the two across it 0.87 each on average. These counts move charge from anions to cations, so they compare only between sites with like neighbours, and to about 0.03 electron. In our tests an imbalance of under 0.2 electron followed the gradient poorly.", "At Y, Mn and C, a coarser mesh of k-points may change the gradient by up to a quarter, or by 0.04 × 10²¹ V/m² where it is small."]}, "run_times": {"this_property": ["r²SCAN single point with electric field gradients, 2 runs (10 atoms, spin-polarised): 15 s (968 k-points) and 30 s (2,016 k-points) on 16 vCPUs.", "r²SCAN single point (10 atoms, 490 k-points, spin-polarised): 11 s on 16 vCPUs (AMD EPYC).", "Together these used 15 vCPU-minutes."]}}